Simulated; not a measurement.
{"material": "Cmcm SrSn(010) on I4/mcm Fe₂B(101)", "family": "joints between two conductors", "design": {"substrate": "Fe2B", "film": "SrSn", "fit": 1}, "method": "One abrupt interface between two stoichiometric slabs in vacuum, at 0 K, with the film strained to the substrate. Indices are on the axes of each space group's standard setting. Each crystal was relaxed beforehand in r²SCAN+rVV10 in VASP. The learned potential PET-MAD ranked its faces and endings, and with D3 chose the arrangement, and but for magnetic metals and some other magnets set the film's thinning and inner displacements and each slab's far face, which DFT holds as they are. r²SCAN+rVV10 in our DFT code (PAW, 480 eV, dipole correction) relaxed up to 6 Å on each side of the interface, and the same atoms of each slab alone, for up to three pairs of endings. The values are those of the pair with the highest work of separation less the cost of its two cuts, which is the potential's less what the bare slabs gain in DFT.", "check_against_measurements": {"summary": "The works were compared with published values for 30 pairs. The 6 pairs of solid elements, whose values rest on estimated surface energies, were 0.27 J/m² off (root mean square), but the 24 of a metal on a carbide, nitride or boride, mostly measured as liquid drops and then raised by 28% (the median by which the solid metals' calculated surface energies exceed their liquids' measured surface tensions), were 1.3 J/m² too high on average, and their differences hardly beat predicting none (1.15 against 1.26 J/m²). The work functions of 41 faces, nearly all of elements, were 0.31 eV off, and 0.11 eV too low on average. Works between other compounds, and the distance, are unchecked. About a fifth of the library was added after this comparison: most of its magnets, ordered alloys and semimetals, every crystal of over 24 atoms, and those with Pr, Nd or a noble gas.", "properties": {"work of separation": {"bar": "missed, with an error in a change of 1.18 J/m², against a bar of 0.45 and 1.44 for predicting no change", "least_change_taken_as_resolved": "1.45 J/m²"}, "contact potential": {"bar": "missed, with an error in a change of 0.41 eV, against a bar of 0.30 and 0.82 for predicting no change", "least_change_taken_as_resolved": "0.45 eV"}}}, "warnings": ["Nothing tests how far the two crystals would react in time, or whether this interface could be grown. Other faces, endings or oxygen contents can give very different values."], "caution": "Some of these results are doubtful; see the notes after them.", "substrate": {"formula": "Fe2B", "space_group": "I4/mcm", "lattice_lengths_A": [5.081, 5.081, 4.226], "face": "(101)", "cells_in_the_ending": 1, "outer_planes_before_relaxing": "FeB, Fe at 0.5 Å, FeB at 1.8 Å, Fe at 2.2 Å", "on_the_relaxed_bare_face": "each element's outermost atom lies at a depth of 0.0 Å for Fe and 0.4 Å for B", "bare_work_function_eV": 4.23}, "film": {"formula": "SrSn", "space_group": "Cmcm", "lattice_lengths_A": [5.071, 12.067, 4.5], "face": "(010)", "cells_in_the_ending": 1, "outer_planes_before_relaxing": "Sr, Sn at 0.7 Å, Sn at 2.6 Å", "on_the_relaxed_bare_face": "each element's outermost atom lies at a depth of 0.0 Å for Sr and 0.5 Å for Sn", "note": "The lattice lengths are the unstrained crystal's, and the bare levels the strained film's.", "bare_work_function_eV": 2.08}, "fit": "3 cells of SrSn(010) on 4 of Fe₂B(101), with [100] along [010], in 67.2 Å² and 108 atoms; the film is strained by +0.2% and −2.1% in the plane and +0.6% along its normal", "values": {"work_of_separation_J_per_m2": 1.43, "shortest_distance_across_A": 2.51, "contact_potential_eV": -2.14}, "standard_errors": {}, "definitions": {"work_of_separation_J_per_m2": "The energy to part the interface into two relaxed slabs, with the film still strained.", "shortest_distance_across_A": "The shortest distance between an atom of the substrate and one of the film.", "contact_potential_eV": "The film's work function less the substrate's, on the bare faces that join."}, "search": ["the learned potential PET-MAD, with D3's dispersion, relaxed 32 placings, and has a work of separation of 1.61 J/m² for this one", "Fe₂B ends, before relaxing and in one cell of its face, in FeB, Fe at 0.5 Å, FeB at 1.8 Å, Fe at 2.2 Å", "SrSn ends, before relaxing and in one cell of its face, in Sr, Sn at 0.7 Å, Sn at 2.6 Å", "the potential has no spin, and was given Cr in place of Fe", "in the search, ferromagnetic Fe₂B kept its bulk's structure throughout"], "other_endings": [], "bonding": "shortest distance across 2.51 Å (Sn–B, the film's atom first); contacts within 1.17 times their covalent radii and 0.7 Å of both atoms' shortest: Sn–B 1.5 per nm² at 2.51 Å, Sn–Fe 10.4 per nm² at 2.65–3.15 Å, Sr–Fe 11.9 per nm² at 2.84–3.55 Å, Sr–B 3.0 per nm² at 2.88–3.11 Å", "structure": {"cell_A": [[-3.097, 4.028, 0.0], [-10.478, -8.056, 0.0], [0.0, 0.0, 35.84]], "symbols": "Fe B Fe Fe B Fe Fe B Fe Fe B Fe Fe B Fe Fe B Fe Fe B Fe Fe B Fe Fe B Fe Fe B Fe Fe B Fe Fe B Fe Fe B Fe Fe B Fe Fe B Fe Fe B Fe Fe B Fe Fe B Fe Fe B Fe Fe B Fe Fe B Fe Fe B Fe Fe B Fe Fe B Fe Fe B Fe Fe B Fe Fe B Fe Fe B Fe Sr Sn Sn Sr Sr Sn Sn Sr Sr Sn Sn Sr Sr Sn Sn Sr Sr Sn Sn Sr Sr Sn Sn Sr", "substrate_atoms": 84, "positions_from_the_learned_potential_A": [[-7.66, -0.55, 7.08], [-7.68, -2.7, 7.35], [-5.6, -2.17, 7.62], [-5.6, -0.03, 8.71], [-8.76, -3.53, 8.98], [-7.71, -1.65, 9.25], [-5.64, -2.2, 10.33], [-4.59, -0.32, 10.6], [-7.74, -3.82, 10.87], [-7.74, -1.68, 11.96], [-5.66, -1.15, 12.23], [-5.68, -3.3, 12.5], [-7.78, -3.85, 13.58], [-6.73, -1.97, 13.85], [-4.65, -1.44, 14.12], [-5.72, -3.32, 15.21], [-7.8, -2.79, 15.48], [-6.75, -0.92, 15.74], [-4.68, -1.47, 16.83], [-8.87, -3.62, 17.1], [-6.79, -3.08, 17.37], [-3.49, -0.55, 7.08], [-3.52, -2.7, 7.35], [-4.53, 1.86, 7.62], [-1.43, -0.03, 8.71], [-7.68, 0.5, 8.98], [-3.54, -1.65, 9.25], [-4.57, 1.83, 10.33], [-0.42, -0.32, 10.6], [-6.67, 0.21, 10.87], [-3.57, -1.68, 11.96], [-1.49, -1.15, 12.23], [-4.61, 0.73, 12.5], [-6.71, 0.18, 13.58], [-5.66, 2.06, 13.85], [-3.57, 2.59, 14.12], [-4.65, 0.7, 15.21], [-3.63, -2.79, 15.48], [-2.58, -0.92, 15.74], [-3.61, 2.56, 16.83], [-4.7, -3.62, 17.1], [-5.72, 0.94, 17.37], [-12.9, -4.58, 7.08], [-2.44, 1.32, 7.35], [-10.84, -6.2, 7.62], [-10.84, -4.06, 8.71], [-3.52, 0.5, 8.98], [-2.47, 2.38, 9.25], [-10.88, -6.23, 10.33], [-9.83, -4.35, 10.6], [-2.5, 0.21, 10.87], [-2.5, 2.35, 11.96], [-10.9, -5.17, 12.23], [-10.92, -7.32, 12.5], [-2.54, 0.18, 13.58], [-11.97, -6.0, 13.85], [-9.88, -5.47, 14.12], [-10.96, -7.35, 15.21], [-2.56, 1.24, 15.48], [-11.99, -4.94, 15.74], [-9.92, -5.49, 16.83], [-3.63, 0.41, 17.1], [-1.55, 0.94, 17.37], [-8.73, -4.58, 7.08], [-8.76, -6.73, 7.35], [-9.77, -2.17, 7.62], [-6.67, -4.06, 8.71], [-12.92, -3.53, 8.98], [-8.78, -5.68, 9.25], [-9.8, -2.2, 10.33], [-5.66, -4.35, 10.6], [-11.91, -3.82, 10.87], [-8.81, -5.71, 11.96], [-6.73, -5.17, 12.23], [-9.85, -3.3, 12.5], [-11.95, -3.85, 13.58], [-7.8, -6.0, 13.85], [-8.81, -1.44, 14.12], [-9.88, -3.32, 15.21], [-11.97, -2.79, 15.48], [-7.82, -4.94, 15.74], [-8.85, -1.47, 16.83], [-9.94, -7.64, 17.1], [-10.96, -3.08, 17.37], [-4.64, -2.29, 28.76], [-7.94, -1.62, 28.23], [-6.19, -0.27, 26.27], [-6.39, -3.63, 25.55], [-6.23, -0.3, 22.86], [-6.35, -3.63, 21.98], [-4.55, -2.45, 19.45], [-7.94, -1.67, 19.68], [-8.13, -4.97, 28.76], [-11.43, -4.3, 28.23], [-9.68, -2.95, 26.27], [-9.88, -6.31, 25.55], [-9.69, -2.96, 22.85], [-9.88, -6.28, 22.09], [-7.97, -5.0, 18.87], [-11.64, -4.45, 19.63], [-1.15, 0.4, 28.76], [-4.44, 1.07, 28.23], [-2.7, 2.42, 26.27], [-2.9, -0.94, 25.55], [-2.71, 2.45, 22.9], [-2.95, -0.98, 22.12], [-1.17, 0.35, 20.16], [-4.3, 1.02, 19.81]], "relaxed_positions_A": [[-7.66, -0.55, 7.08], [-7.68, -2.7, 7.35], [-5.6, -2.17, 7.62], [-5.6, -0.03, 8.71], [-8.76, -3.53, 8.98], [-7.71, -1.65, 9.25], [-5.64, -2.2, 10.33], [-4.59, -0.32, 10.6], [-7.74, -3.82, 10.87], [-7.74, -1.68, 11.96], [-5.66, -1.15, 12.23], [-5.67, -3.3, 12.48], [-7.78, -3.82, 13.56], [-6.7, -1.92, 13.81], [-4.63, -1.42, 14.14], [-5.75, -3.31, 15.12], [-7.85, -2.8, 15.48], [-6.72, -0.96, 15.79], [-4.67, -1.49, 17.05], [-8.82, -3.52, 16.99], [-6.68, -3.14, 17.24], [-3.49, -0.55, 7.08], [-3.52, -2.7, 7.35], [-4.53, 1.86, 7.62], [-1.43, -0.03, 8.71], [-7.68, 0.5, 8.98], [-3.54, -1.65, 9.25], [-4.57, 1.83, 10.33], [-0.42, -0.32, 10.6], [-6.67, 0.21, 10.87], [-3.57, -1.68, 11.96], [-1.49, -1.15, 12.23], [-4.6, 0.73, 12.5], [-6.7, 0.2, 13.59], [-5.64, 2.09, 13.84], [-3.56, 2.59, 14.16], [-4.7, 0.7, 15.2], [-3.71, -2.8, 15.49], [-2.59, -0.96, 15.82], [-3.59, 2.58, 16.93], [-4.69, -3.61, 16.9], [-5.75, 0.92, 17.32], [-12.9, -4.58, 7.08], [-2.44, 1.32, 7.35], [-10.84, -6.2, 7.62], [-10.84, -4.06, 8.71], [-3.52, 0.5, 8.98], [-2.47, 2.38, 9.25], [-10.88, -6.23, 10.33], [-9.83, -4.35, 10.6], [-2.5, 0.21, 10.87], [-2.5, 2.35, 11.96], [-10.9, -5.17, 12.23], [-10.92, -7.34, 12.5], [-2.54, 0.2, 13.62], [-11.94, -5.97, 13.83], [-9.88, -5.49, 14.12], [-11.02, -7.35, 15.22], [-2.62, 1.21, 15.59], [-11.97, -4.99, 15.82], [-9.87, -5.5, 16.9], [-3.63, 0.48, 16.98], [-1.49, 0.83, 17.45], [-8.73, -4.58, 7.08], [-8.76, -6.73, 7.35], [-9.77, -2.17, 7.62], [-6.67, -4.06, 8.71], [-12.92, -3.53, 8.98], [-8.78, -5.68, 9.25], [-9.8, -2.2, 10.33], [-5.66, -4.35, 10.6], [-11.91, -3.82, 10.87], [-8.81, -5.71, 11.96], [-6.73, -5.17, 12.23], [-9.85, -3.31, 12.48], [-11.96, -3.85, 13.59], [-7.78, -5.98, 13.79], [-8.8, -1.44, 14.11], [-9.92, -3.35, 15.12], [-12.03, -2.83, 15.48], [-7.85, -4.96, 15.71], [-8.87, -1.45, 16.77], [-9.86, -7.59, 16.95], [-10.85, -3.0, 17.22], [-4.57, -2.35, 28.68], [-7.87, -1.68, 28.16], [-6.12, -0.33, 26.19], [-6.32, -3.69, 25.47], [-6.17, -0.37, 22.74], [-6.29, -3.68, 21.91], [-4.44, -2.34, 19.86], [-7.78, -1.58, 19.51], [-8.06, -5.03, 28.68], [-11.36, -4.36, 28.16], [-9.61, -3.01, 26.19], [-9.81, -6.37, 25.47], [-9.59, -3.0, 22.69], [-9.77, -6.32, 22.07], [-7.94, -4.95, 18.85], [-11.51, -4.49, 19.54], [-1.08, 0.34, 28.68], [-4.37, 1.01, 28.16], [-2.63, 2.36, 26.19], [-2.83, -1.0, 25.47], [-2.58, 2.4, 22.81], [-2.87, -1.05, 22.07], [-1.04, 0.31, 20.23], [-4.19, 1.0, 19.76]], "largest_force_eV_per_A": 0.058}, "notes_on_the_results": {"warnings": ["The joined cell has rearranged, moving an atom of Sn in SrSn by 1.3 Å, and another search could end elsewhere.", "The crystals have begun to react or mix, and the values include that. These atoms have lost at least half of their shortest bonds to their own crystal, and are bonded to the other: 1 Sn of SrSn (from Sn to B)."]}, "run_times": ["structure search with the learned potential PET-MAD and D3 (108 atoms): 121 s on 16 vCPUs (AMD EPYC).", "r²SCAN+rVV10 relaxation of a slab in our DFT code, 3 runs (24 to 108 atoms): 26 to 2,334 s each on 16 vCPUs (AMD EPYC, Intel Xeon).", "r²SCAN+rVV10 single point of a slab in our DFT code (108 atoms): 344 s on 60 vCPUs (Intel Xeon).", "r²SCAN+rVV10 single point of a slab in our DFT code (84 atoms): 408 s on 16 vCPUs (AMD EPYC).", "r²SCAN+rVV10 single point of a slab in our DFT code (24 atoms): 74 s on 16 vCPUs (AMD EPYC)."]}